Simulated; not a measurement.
{"formula": "BaCaMn2O5", "space_group": "P4/mmm", "property": "refractive index and optical absorption", "method": {"name": "r²SCAN+U by independent particles, moved to HSE06's gap, without excitons, local fields, phonons or spin–orbit coupling", "program": "dft", "known_error": "We have no test on magnets, and in our tests on 54 other crystals with direct gaps over 1.2 eV, it missed the refractive index measured below the gap by 3% on average."}, "notes": ["In a magnet one shift for all transitions is crude, and those within an ion's own shell, which colour many such crystals, are missing.", "The onsets share the error of HSE06's gap. In our tests on 44 magnetic insulators of 3d metals, HSE06 missed the measured gap, mostly an edge of absorption, by 0.7 eV on average, and was usually too wide.", "The remaining notes are on the crystal's structure and ground state.", "In our tests on oxides, the gap in r²SCAN with a U missed measured ones by 0.5 eV on average, and was about as often too wide as too narrow.", "r²SCAN+U can choose the wrong magnetic order, or give one to a crystal that really has none."], "caution": "The crystal's structure or ground state is in some doubt; see the notes after the results.", "values": {"refractive_index_at_long_wavelengths": 2.17, "electronic_permittivity": 4.69, "refractive_index_at_589_nm": 2.26, "refractive_index_at_589_nm_by_polarisation": {"across c": 2.32, "along c": 2.13}, "birefringence_at_long_wavelengths": 0.158, "birefringence_at_589_nm": 0.191, "abbe_number": 16, "onset_of_direct_absorption_at_1_per_μm_eV": 3.22, "onset_above_band_gap_eV": 0.25, "onset_of_direct_absorption_at_10_per_μm_eV": 3.72, "direct_absorption_at_589_nm_per_μm": 0, "efficiency_of_an_ideal_solar_cell_0.5_μm_thick_by_direct_absorption_percent": 2.5}, "structure": {"cell": {"a": 3.833, "c": 7.633}, "sites": [["Ba", "1a", 0, 0, 0], ["Ca", "1b", 0, 0, 0.5], ["Mn", "2h", 0.5, 0.5, 0.267], ["O", "1c", 0.5, 0.5, 0], ["O", "4i", 0, 0.5, 0.3009]], "relaxed_in": "r²SCAN+U (U = 1.7 eV on Mn)", "starting_structure": "a calculated one from the Alexandria database"}, "ground_state": {"method": "r²SCAN+U", "program": "dft", "energy_above_hull_meV_per_atom": 8, "magnetic_order": "antiferromagnetic"}, "notes_on_the_results": {"notes": ["Every transition is moved up by 1.39 eV, which makes the least direct gap 3.09 eV, as in HSE06. The band gap in HSE06 is 2.96 eV, and without phonons nothing is absorbed between the two.", "The transition across r²SCAN+U's least direct gap is forbidden or nearly so: its Kane energy 2|p|²/m is under 0.01 eV. The first transition at that point whose mean Kane energy is 1 eV or more lies 0.72 eV higher.", "The polarisations' onsets lie close together: their spread, from where one reaches 1 per μm to where all do, is 0.06 eV.", "Up to 10 eV, the mean ε₂, smoothed by 0.1 eV, has a peak of 8.0 at 6.6 eV.", "Sunlight (AM1.5G) offers 2.1 mA/cm² above the band gap of 2.96 eV, of which a film 500 nm thick on a mirror, with no reflection at its front, absorbs 1.0 by direct transitions. With only the radiative loss of a perfect absorber with that gap, a film's efficiency would be 2.5%.", "The remaining notes are on the crystal's structure and ground state.", "In rougher runs, whose k-points may differ, another magnetic order lies only 2.9 meV per Mn above the one that is given, and has a gap in r²SCAN+U that is about 1.3 eV narrower."]}, "run_times": {"this_property": ["HSE06 single point (18 atoms, 32 k-points, spin-polarised): 24 s on 16 vCPUs (AMD EPYC).", "r²SCAN+U single point with independent-particle optics (18 atoms, 245 k-points, 171 bands, k·p interpolation between the k-points, spin-polarised): 64 s on 16 vCPUs (AMD EPYC).", "r²SCAN+U single point with independent-particle optics (18 atoms, 245 k-points, 1 k-point for the optics, 66 empty bands, spin-polarised): 20 s on 16 vCPUs (AMD EPYC).", "Together these used 29 vCPU-minutes."]}}